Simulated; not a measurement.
{"formula": "Fr2LiYbI6", "space_group": "Fm-3m", "property": "relaxed structure and formation energy", "method": {"name": "r²SCAN+rVV10", "program": "dft", "known_error": "On compounds with a large volume per atom in our tests, it missed measured formation enthalpies by 0.06 eV per atom and volumes by 1.7% on average."}, "notes": ["A learned potential took the relaxation's first steps, and DFT finished it. No distortion of lower symmetry was looked for, except any that an order of spins or orbitals brings, so the crystal may be unstable against one.", "The values with spin–orbit coupling rest on a further run, with no atom moved and the spins started along c. All the others leave it out.", "The hull is built from a list of measured and predicted phases of these elements, in the same method. Most of those were relaxed by a learned potential and then loosely by DFT, which in a few left the potential's cell as it was.", "The states at the Fermi level are averaged over about 0.1 eV.", "Our list of phases has no other structure of this formula, so none was compared.", "Nearly all the compounds of Fr from which the hull is built are copies of like elements' compounds, so a missing competing phase is likelier than usual.", "r²SCAN binds trivalent Yb too weakly, by about 0.6 eV for each Yb atom beyond its usual error, and divalent YbCl₂ by 0.4, in our tests against measurement. It also puts Yb's filled 4f levels too high, which narrows the gap of a compound of divalent Yb or closes it.", "Francium has no stable isotope, so this crystal is radioactive.", "r²SCAN+rVV10 can give a metal moments that are too large, or that the real one lacks, and can choose the wrong order."], "caution": "Some of these results are doubtful; see the notes after them.", "values": {"formation_energy_eV_per_atom": -1.566, "energy_above_hull_meV_per_atom": 0, "band_gap_eV": 0.0, "states_at_fermi_level_per_eV_per_atom": 0.66, "unenhanced_sommerfeld_coefficient_mJ_per_K2_per_mol_of_atoms": 1.56, "density_g_per_cm3": 5.53, "volume_Å3_per_atom": 41.64, "magnetic_order": "ferromagnetic", "kind_of_order_is_decided_in_this_method": false, "net_moment_μB_per_formula_unit": 0.94, "formation_energy_with_spin_orbit_eV_per_atom": -1.562, "band_gap_with_spin_orbit_eV": 0.0, "states_at_fermi_level_with_spin_orbit_per_eV_per_atom": 0.73, "dimensions_of_bonding": 3, "is_polar": false, "nearest_neighbours_Å": {"Li–I": 2.94, "Yb–I": 2.99, "Fr–I": 4.19}, "neighbours": {"Fr": "12 I at 4.19 Å [FrI₁₂ cuboctahedron]", "Li": "6 I at 2.94 Å [LiI₆ octahedron]", "Yb": "6 I at 2.99 Å [YbI₆ octahedron]", "I": "1 Li at 2.94 Å, 1 Yb at 2.99 Å and 4 Fr at 4.19 Å"}, "lowest_mixture_of_other_formulas": [{"formula": "Fr3Yb2I9", "space_group": "P6_3/mmc", "share_of_atoms": 0.467, "formation_energy_eV_per_atom": -1.587, "structure_is_by_analogy": true}, {"formula": "Fr3YbI6", "space_group": "P4_2/m", "share_of_atoms": 0.333, "formation_energy_eV_per_atom": -1.644, "structure_is_by_analogy": true}, {"formula": "LiI", "space_group": "Fm-3m", "share_of_atoms": 0.2, "formation_energy_eV_per_atom": -1.365, "structure_is_from": "the Materials Project"}], "energy_above_that_mixture_meV_per_atom": -4}, "structure": {"cell": {"a": 11.854}, "sites": [["Fr", "8c", 0.25, 0.25, 0.25], ["Li", "4a", 0, 0, 0], ["Yb", "4b", 0.5, 0.5, 0.5], ["I", "24e", 0.2479, 0, 0]], "relaxed_in": "r²SCAN+rVV10", "before_relaxation": {"source": "a guess, made by putting other elements into another crystal's structure, with its cell estimated from like compounds, by learned potentials and a fit to DFT's volumes", "space_group": "Fm-3m", "cell": {"a": 12.061}, "sites": [["Fr", "8c", 0.25, 0.25, 0.25], ["Li", "4a", 0, 0, 0], ["Yb", "4b", 0.5, 0.5, 0.5], ["I", "24e", 0.2489, 0, 0]]}}, "notes_on_the_results": {"notes": ["Through its 6 I, Li shares corners with 6 Yb. Through its 6 I, Yb shares corners with 6 Li. That count leaves out Fr.", "The formation energy is relative to bcc Fr (a calculated form, as the solid has never been made), bcc Li, fcc Yb and solid I₂.", "The relaxed crystal is itself among the listed phases, one built by analogy with a form of Cs₂LiYI₆.", "The magnetic order is undecided, since the lowest states are too close to rank with confidence. The spins lie 8.3 Å or more apart and hardly couple, so they would be paramagnetic at all but the lowest temperatures.", "A distortion to a lower symmetry strains the crystal by up to 1.0%, which is averaged out in the structure that is given.", "With an open 4f shell on Yb, the crystal may really have a gap: in our tests r²SCAN left none in NaYbS₂, to which HSE06 gave 2.2 eV."]}, "run_times": {"relaxation_and_ground_state": ["The learned potential PET-MAD, first guess at the structure, which DFT may not use (10 atoms): 9 s on 4 vCPUs (AMD EPYC).", "r²SCAN+rVV10 single point, 8 runs (10 atoms): from 56 s (4×4×4 k-mesh, light settings) to 3.0 min (4×4×4 k-mesh, spin-polarised, light settings) on 4 vCPUs (Intel Xeon), summing to 16 min.", "r²SCAN+rVV10 single point, 5 runs (20 atoms, spin-polarised): from 32 s (32 k-points, light settings) to 6.8 min (108 k-points) on 16 vCPUs, summing to 11 min.", "r²SCAN+rVV10 relaxation, 5 runs (spin-polarised): from 67 s (10 atoms, 6×6×6 k-mesh, 2 steps) to 11 min (20 atoms, 108 k-points, 3 steps) on 16 vCPUs, summing to 19 min.", "r²SCAN+rVV10 single point with band energies, 2 runs (10 atoms, 6×6×6 k-mesh, spin-polarised): 39 s (bands at 3 k-points) and 85 s (bands at 65 k-points) on 16 vCPUs.", "r²SCAN+rVV10 single point with density of states (10 atoms, 4×4×4 k-mesh, 8×8×8 k-mesh for the density of states, spin-polarised): 39 s on 16 vCPUs (AMD EPYC).", "r²SCAN+rVV10+SOC single point with density of states, with its SCF unconverged (10 atoms, 4×4×4 k-mesh, 8×8×8 k-mesh for the density of states): 55 min on 16 vCPUs (AMD EPYC).", "r²SCAN+rVV10+SOC single point with density of states (10 atoms, 4×4×4 k-mesh, 8×8×8 k-mesh for the density of states): 19 min on 32 vCPUs (Intel Xeon).", "Together these used 35 vCPU-hours."]}}